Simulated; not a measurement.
{"material": "amorphous Ga₀.₇Y₀.₃O₁.₅ on GaN", "family": "amorphous insulators on GaN and silicon carbide", "design": {"channel": "GaN", "host": "Ga", "guest": "Y", "share": 0.3, "nitrogen": 0}, "what": "one cell of amorphous Ga₀.₇Y₀.₃O₁.₅", "formula": "Ga32Y14O69", "method": "Quenched from the melt with the learned potential PET-MAD, which also gave the vibrations, and relaxed with its cell in r²SCAN (our DFT code). The gap with vibrations is from one snapshot, so its difference from the gap at rest is noisy. A gap is at Γ. It passes over one filled level for every 20 anions, and up to as many empty ones that are spread over fewer than ten atoms. The optical permittivity is from r²SCAN in VASP.", "check_against_measurements": {"summary": "Barriers for holes were compared with 18 photoemission values from three groups, mostly of simple oxides on GaN. A change of insulator within one group's values was 0.63 eV off, against 1.03 eV for predicting no change, but among the metal oxides alone it was hardly better than predicting no change. Barriers for electrons failed the same check (1.6 eV off, no better than no change), and oxynitrides, the interface's own dipole and the other properties are unchecked.", "properties": {"barrier for holes": {"bar": "missed, with an error in a change of 0.63 eV, where 0.5 was allowed and predicting no change gives 1.03", "least_change_taken_as_resolved": "0.65 eV"}}, "failed": {"barrier for electrons": "an error in a change of 1.63 eV, against a bar of 0.50 and 1.60 for predicting no change"}}, "known_limit": "Against 12 measured cases on GaN and SiC, ten of this method's conduction edges were within about 0.8 eV, as often high as low. MgO's was about 3 eV too low, and that of an oxide of Al and Ti 1.5 eV too high. So a change in the barrier for electrons between insulators was no better than predicting none.", "caveats": ["By our own rule, a cell is partly crystallised if its cations' strongest Bragg peak is over half a perfect crystal's. Glassy ones have 0.15 to 0.4 of it, and some lie between.", "The hybrid's gaps of these glasses can miss those of real films by about 2 eV either way. Silica's is 9.9 eV against a measured 8.9 (Afanas'ev and Stesmans, 2000), and MgO's barriers on GaN are 2.3 eV for holes and 0.1 for electrons, against a measured 1.2 and 2.8 (Supardan and colleagues, 2019)."], "quench_ps": 13.8, "partly_crystallised": false, "density_g_cm3": 4.943, "optical_permittivity_zz": 3.438, "gap_ev": {"r2scan": 3.078, "hse06": 4.183, "dielectric_dependent_pbe0": 5.323, "dielectric_dependent_pbe0_with_vibrations": 5.099}, "cations": {"Ga": {"anions_around": 4.312, "median_bond_angstrom": 1.873}, "Y": {"anions_around": 6.714, "median_bond_angstrom": 2.334}}, "largest_force_left_ev_angstrom": 0.037, "structure_from_learned_potential": {"lattice_angstrom": [[11.619, 0.0, 0.0], [0.0, 11.619, 0.0], [0.0, 0.0, 11.619]], "sites_fractional": [["Ga", 0.6522, 0.6598, 0.1657], ["O", 0.7361, 0.5278, 0.2669], ["O", 0.8153, 0.2959, 0.7729], ["O", 0.1583, 0.4693, 0.3143], ["O", 0.6038, 0.8581, 0.6931], ["O", 0.2668, 0.8662, 0.002], ["Ga", 0.3128, 0.6905, 0.4518], ["Ga", 0.6824, 0.5894, 0.4065], ["O", 0.0877, 0.4581, 0.0319], ["Y", 0.3064, 0.3086, 0.1059], ["O", 0.6857, 0.266, 0.2956], ["O", 0.2195, 0.246, 0.9452], ["Y", 0.4574, 0.4427, 0.5938], ["Y", 0.9594, 0.9674, 0.3821], ["Y", 0.4999, 0.8676, 0.2846], ["O", 0.8607, 0.9519, 0.8943], ["O", 0.8597, 0.1055, 0.3072], ["Y", 0.6848, 0.0737, 0.3844], ["O", 0.5769, 0.3575, 0.7162], ["O", 0.1053, 0.9602, 0.5211], ["Ga", 0.7164, 0.8304, 0.4278], ["Ga", 0.0761, 0.2882, 0.0171], ["O", 0.1125, 0.92, 0.8018], ["O", 0.3556, 0.7044, 0.2945], ["Ga", 0.6121, 0.7321, 0.7937], ["Ga", 0.3182, 0.1522, 0.6316], ["O", 0.3311, 0.3071, 0.6577], ["O", 0.2918, 0.0972, 0.1176], ["O", 0.9256, 0.341, 0.3005], ["O", 0.6094, 0.7015, 0.3226], ["O", 0.8023, 0.9539, 0.5022], ["O", 0.15, 0.3905, 0.786], ["O", 0.6425, 0.8375, 0.9182], ["O", 0.7126, 0.2164, 0.535], ["Ga", 0.6916, 0.2499, 0.6893], ["Ga", 0.5023, 0.0798, 0.7886], ["O", 0.6512, 0.3289, 0.9621], ["O", 0.3039, 0.5025, 0.1467], ["O", 0.5705, 0.9136, 0.4649], ["Ga", 0.8353, 0.2331, 0.217], ["Ga", 0.4044, 0.2021, 0.3838], ["O", 0.3726, 0.7842, 0.5582], ["Y", 0.096, 0.2935, 0.3643], ["O", 0.8953, 0.8114, 0.7136], ["O", 0.9466, 0.0802, 0.6835], ["O", 0.3015, 0.2951, 0.3071], ["Ga", 0.6467, 0.3261, 0.4397], ["Ga", 0.9108, 0.0448, 0.0206], ["O", 0.1559, 0.698, 0.1442], ["O", 0.2208, 0.6186, 0.9059], ["Ga", 0.2147, 0.8022, 0.2621], ["Ga", 0.978, 0.8477, 0.8415], ["Ga", 0.1412, 0.0692, 0.1743], ["Y", 0.7814, 0.9672, 0.6948], ["O", 0.0125, 0.5614, 0.7577], ["Ga", 0.8079, 0.2957, 0.9478], ["O", 0.4312, 0.2141, 0.8462], ["O", 0.3061, 0.9212, 0.3264], ["Ga", 0.4349, 0.5978, 0.1845], ["Ga", 0.761, 0.8557, 0.0116], ["Ga", 0.4513, 0.0982, 0.1522], ["O", 0.1608, 0.7274, 0.3986], ["Ga", 0.8767, 0.4701, 0.2222], ["O", 0.8222, 0.1688, 0.0611], ["O", 0.5007, 0.7406, 0.1348], ["O", 0.3948, 0.4286, 0.897], ["O", 0.4353, 0.0428, 0.6446], ["O", 0.4789, 0.2493, 0.117], ["O", 0.0171, 0.7575, 0.9646], ["O", 0.074, 0.3284, 0.5543], ["O", 0.191, 0.1206, 0.7235], ["O", 0.1123, 0.0988, 0.3326], ["O", 0.641, 0.4716, 0.4995], ["O", 0.6543, 0.1062, 0.7566], ["O", 0.9662, 0.2797, 0.9128], ["O", 0.7788, 0.7162, 0.0926], ["Ga", 0.3219, 0.4562, 0.3301], ["O", 0.9983, 0.5807, 0.5228], ["Y", 0.1473, 0.4922, 0.6132], ["Y", 0.4585, 0.845, 0.9825], ["Y", 0.8609, 0.636, 0.6604], ["O", 0.5662, 0.5455, 0.0922], ["O", 0.3147, 0.5293, 0.4759], ["Y", 0.2338, 0.0384, 0.9165], ["Y", 0.9574, 0.77, 0.1563], ["O", 0.327, 0.5412, 0.6927], ["O", 0.4907, 0.2977, 0.4701], ["O", 0.4126, 0.9901, 0.876], ["O", 0.7593, 0.6943, 0.4988], ["O", 0.4751, 0.4775, 0.2906], ["O", 0.2934, 0.1336, 0.4775], ["O", 0.9841, 0.5852, 0.2345], ["O", 0.8594, 0.9273, 0.1128], ["Ga", 0.0978, 0.5138, 0.8788], ["Ga", 0.2935, 0.3192, 0.8167], ["O", 0.8162, 0.3784, 0.1053], ["O", 0.1172, 0.2505, 0.1623], ["Y", 0.6158, 0.3805, 0.1501], ["O", 0.0667, 0.0662, 0.0281], ["Ga", 0.1413, 0.5372, 0.1694], ["O", 0.9288, 0.7846, 0.3455], ["Ga", 0.5304, 0.3397, 0.8665], ["Ga", 0.0148, 0.6597, 0.3929], ["Ga", 0.0861, 0.0059, 0.6709], ["Ga", 0.3631, 0.5807, 0.8376], ["O", 0.7068, 0.62, 0.7562], ["O", 0.5165, 0.9652, 0.1171], ["O", 0.4913, 0.0938, 0.3113], ["O", 0.6957, 0.9117, 0.2917], ["Ga", 0.1743, 0.7461, 0.9884], ["Y", 0.9976, 0.2598, 0.7193], ["O", 0.0938, 0.9095, 0.2178], ["Ga", 0.217, 0.0085, 0.4194], ["Ga", 0.4832, 0.8894, 0.5933], ["O", 0.4659, 0.6958, 0.8542]]}, "structure_after_r2scan": {"lattice_angstrom": [[11.471, 0.051, 0.06], [0.051, 11.682, -0.35], [0.06, -0.35, 11.492]], "sites_fractional": [["Ga", 0.6413, 0.6402, 0.1686], ["O", 0.7308, 0.5174, 0.2595], ["O", 0.8245, 0.292, 0.766], ["O", 0.1637, 0.4678, 0.2961], ["O", 0.6058, 0.8614, 0.7029], ["O", 0.2662, 0.8696, 0.9901], ["Ga", 0.3047, 0.6849, 0.4462], ["Ga", 0.6801, 0.5827, 0.4048], ["O", 0.0636, 0.4606, 0.032], ["Y", 0.3117, 0.3057, 0.1262], ["O", 0.6871, 0.2639, 0.2908], ["O", 0.2273, 0.2551, 0.9538], ["Y", 0.4587, 0.4477, 0.6058], ["Y", 0.9761, 0.9866, 0.4175], ["Y", 0.4935, 0.8441, 0.3163], ["O", 0.8824, 0.9953, 0.8657], ["O", 0.8689, 0.1032, 0.3243], ["Y", 0.6776, 0.0638, 0.3865], ["O", 0.5839, 0.3587, 0.7122], ["O", 0.1418, 0.9492, 0.5208], ["Ga", 0.7704, 0.8175, 0.4076], ["Ga", 0.0774, 0.2928, 0.0194], ["O", 0.1207, 0.9204, 0.7968], ["O", 0.3389, 0.6841, 0.2861], ["Ga", 0.6183, 0.7405, 0.8067], ["Ga", 0.3336, 0.154, 0.6519], ["O", 0.328, 0.3132, 0.657], ["O", 0.2946, 0.0914, 0.1238], ["O", 0.9214, 0.3488, 0.2805], ["O", 0.5868, 0.6769, 0.3272], ["O", 0.8005, 0.9507, 0.5003], ["O", 0.1434, 0.3908, 0.79], ["O", 0.6468, 0.8372, 0.9389], ["O", 0.7106, 0.2128, 0.5286], ["Ga", 0.6951, 0.2459, 0.6869], ["Ga", 0.5097, 0.0752, 0.8148], ["O", 0.6503, 0.3027, 0.9493], ["O", 0.2905, 0.5039, 0.1], ["O", 0.5547, 0.9557, 0.474], ["Ga", 0.838, 0.2201, 0.2328], ["Ga", 0.4096, 0.201, 0.3866], ["O", 0.4052, 0.786, 0.5123], ["Y", 0.0883, 0.3002, 0.3594], ["O", 0.8926, 0.8094, 0.713], ["O", 0.9632, 0.0719, 0.6335], ["O", 0.2917, 0.2885, 0.3282], ["Ga", 0.6501, 0.3254, 0.4393], ["Ga", 0.9066, 0.0524, 0.0152], ["O", 0.1445, 0.7056, 0.1373], ["O", 0.2081, 0.6214, 0.9037], ["Ga", 0.2058, 0.8001, 0.2631], ["Ga", 0.9761, 0.8644, 0.8391], ["Ga", 0.1417, 0.0652, 0.1812], ["Y", 0.7831, 0.9668, 0.6945], ["O", 0.003, 0.5592, 0.7593], ["Ga", 0.8155, 0.3003, 0.9405], ["O", 0.4266, 0.2151, 0.8251], ["O", 0.3095, 0.9155, 0.3099], ["Ga", 0.4178, 0.5841, 0.1627], ["Ga", 0.6987, 0.8744, 0.0937], ["Ga", 0.4631, 0.0841, 0.1324], ["O", 0.1534, 0.7309, 0.4005], ["Ga", 0.8766, 0.4733, 0.1979], ["O", 0.8256, 0.1821, 0.0739], ["O", 0.4896, 0.7307, 0.1353], ["O", 0.3999, 0.4358, 0.882], ["O", 0.4124, 0.0171, 0.6924], ["O", 0.4826, 0.2362, 0.1027], ["O", 0.0083, 0.7759, 0.9616], ["O", 0.07, 0.3314, 0.5516], ["O", 0.1901, 0.1307, 0.7307], ["O", 0.1276, 0.1073, 0.3464], ["O", 0.6456, 0.4727, 0.502], ["O", 0.652, 0.1066, 0.7503], ["O", 0.9728, 0.2533, 0.9114], ["O", 0.7612, 0.7265, 0.123], ["Ga", 0.3186, 0.4483, 0.3432], ["O", 0.0026, 0.5824, 0.5197], ["Y", 0.143, 0.4941, 0.6202], ["Y", 0.4564, 0.84, 0.9931], ["Y", 0.8582, 0.6325, 0.6597], ["O", 0.5604, 0.5304, 0.0811], ["O", 0.3129, 0.5303, 0.482], ["Y", 0.2363, 0.0441, 0.9238], ["Y", 0.9444, 0.7864, 0.1512], ["O", 0.3193, 0.5531, 0.6935], ["O", 0.4905, 0.3121, 0.4643], ["O", 0.4401, 0.0228, 0.9437], ["O", 0.7715, 0.6867, 0.4868], ["O", 0.4477, 0.4495, 0.2522], ["O", 0.3326, 0.1163, 0.4938], ["O", 0.9783, 0.5936, 0.2339], ["O", 0.8451, 0.9385, 0.1014], ["Ga", 0.0844, 0.5155, 0.8831], ["Ga", 0.2889, 0.3255, 0.8212], ["O", 0.8112, 0.4135, 0.0643], ["O", 0.1164, 0.2476, 0.1632], ["Y", 0.62, 0.3672, 0.1371], ["O", 0.0687, 0.0536, 0.0343], ["Ga", 0.1414, 0.5443, 0.159], ["O", 0.9278, 0.7981, 0.3544], ["Ga", 0.5301, 0.3389, 0.8599], ["Ga", 0.0078, 0.6609, 0.3913], ["Ga", 0.1044, 0.0029, 0.6688], ["Ga", 0.3579, 0.5865, 0.8425], ["O", 0.6962, 0.6209, 0.7455], ["O", 0.5519, 0.949, 0.1331], ["O", 0.4957, 0.0996, 0.2973], ["O", 0.6926, 0.8876, 0.2918], ["Ga", 0.1653, 0.7559, 0.9834], ["Y", 0.0082, 0.2494, 0.7108], ["O", 0.0861, 0.9147, 0.2307], ["Ga", 0.2392, 0.0133, 0.4178], ["Ga", 0.4888, 0.8961, 0.5999], ["O", 0.4627, 0.7013, 0.8546]]}, "run_times": ["r²SCAN and HSE06 on the channel's crystal in our DFT code (4 atoms): 11 s on 16 vCPUs (Intel Xeon).", "melt, quench and vibrations of the glass with PET-MAD, 6 runs (115 atoms): 2,493 to 2,581 s each on 4 vCPUs (AMD EPYC).", "r²SCAN relaxation of the glass in our DFT code, 6 runs (115 atoms): 159 to 598 s each on 16 vCPUs (AMD EPYC, Intel Xeon).", "levels of the glass in our DFT code, once with HSE06 and twice with dielectric-dependent PBE0, 6 runs (115 atoms): 374 to 650 s each on 16 vCPUs (AMD EPYC).", "melt and quench of the insulator on the channel with PET-MAD, 10 runs (302 atoms): 751 to 1,780 s each on 16 vCPUs (AMD EPYC, Intel Xeon).", "r²SCAN relaxation of the stack in our DFT code, 10 runs (392 atoms): 358 to 1,134 s each on 16 vCPUs (AMD EPYC, Intel Xeon)."]}